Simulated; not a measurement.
{"material": "amorphous In₈₄Sn₁₁Al₅ oxide", "family": "amorphous oxide semiconductors", "design": {"base": "In", "second": "Sn", "second_percent": 11, "third": "Al", "third_percent": 5, "fourth": null, "fourth_percent": 0}, "nominal_atomic_percent": {"Al": 1.96, "In": 32.88, "O": 60.86, "Sn": 4.31}, "method": "One cell of this glass, which learned potentials quenched from the melt and DFT then relaxed. One cell's values scatter about the glass's. Springs kept the hot anions from pairing. So fast a quench leaves more disorder than a real glass has, and the composition may really crystallise or unmix. VASP then calculated the cells in r²SCAN+rVV10 at one k-point, without spin. A cell counts as relaxed if no force is over 0.15 eV/Å. A learned potential proposes how the ions follow a strain or a field, and directions in which it slides are pinned. That can leave one cell's modulus a fifth too high. The moduli are Voigt's averages, an upper bound. Neighbours are counted within 1.32 times the cation's usual distance to its three nearest anions, and their means are over the cations. The mean bond length averages each kind of bond's median. The formation energy is from the elements' crystals and molecules, whose runs had their own cutoff and k-meshes, with no correction. The electrons' responses are plain r²SCAN's. ε∞ is from our DFT code, by perturbation theory on a 3×3×3 mesh, with the cells as VASP had relaxed them. The ions' part of κ is VASP's, with Born charges from a finite field at one k-point. The spectrum is VASP's, of independent electrons on a 3×3×3 mesh, with the empty bands raised by HSE06's shift. Tauc's line is fitted where α is 30,000 to 200,000 per cm, and no gap is given where it ends well below the cells' lowest transitions. The index is at 633 nm, from our DFT code's ε∞, with that spectrum's dispersion.", "check_against_measurements": {"summary": "Against measurements on dense films and bulk glasses of oxides and oxynitrides, this method's mean error, and its root-mean-square error in a change, were: density 1% low and 5% (45 cases); Young's modulus 18% low and 21% (29 cases); index 1% high and 3% (34 cases); dielectric constant κ 3% low and 37% (76 cases); Tauc gap 13% low and 23% (31 cases, and 1 with no value). Over amorphous materials of all sorts, they were 1% high and 2% for 50 bond lengths, and 1% high and 13% for 53 coordination numbers. No formation energy or thermal conductivity was compared. Those cases had ε∞ from VASP's finite field at one k-point, so the index and κ with our DFT code's ε∞ haven't been compared with measurements.", "properties": {"density": {"bar": "met", "least_change_taken_as_resolved": "12%"}, "Young's modulus": {"bar": "missed, with an error in a change of 21% (23% among films), against a bar of 11% and 64% for predicting no change", "least_change_taken_as_resolved": "26%"}, "refractive index": {"bar": "missed, with an error in a change of 4.1% among films, against a bar of 3.5% and 19% for predicting no change", "least_change_taken_as_resolved": "7%"}, "dielectric constant κ": {"bar": "missed, with an error in a change of 37% (45% among films), against a bar of 15% and 90% for predicting no change", "least_change_taken_as_resolved": "57%"}, "mean bond length": {"bar": "missed, with an error in a change of 2.7% among films, against a bar of 2% and 22% for predicting no change", "least_change_taken_as_resolved": "4%"}, "mean coordination number": {"bar": "missed, with an error in a change of 13% (15% among films), against a bar of 10% and 69% for predicting no change", "least_change_taken_as_resolved": "17%"}}}, "atoms_in_the_cell": {"Al": 2, "In": 32, "O": 59, "Sn": 4}, "density_g_per_cm3": 6.702, "youngs_modulus_gpa": 105.581, "mean_coordination": 5.5, "mean_bond_length_angstrom": 2.123, "formation_energy_ev_per_atom": -1.834, "static_dielectric_constant": 15.489, "refractive_index": 2.192, "bulk_modulus_gpa": 99.43, "shear_modulus_gpa": 39.902, "electronic_dielectric_constant": 4.485, "hse06_gap_between_levels_at_gamma_ev": 1.655, "failures": [], "structure_from_the_learned_potential": {"cubic_cell_side_angstrom": 10.869, "positions_angstrom": {"Al": [[2.518, 1.535, 2.361], [7.771, 9.239, 3.407]], "In": [[7.034, 6.279, 5.217], [8.018, 1.257, 9.184], [8.682, 0.114, 6.067], [7.274, 9.065, 0.349], [10.425, 4.198, 10.385], [2.607, 0.375, 5.376], [8.533, 3.053, 5.011], [2.686, 4.351, 8.306], [10.434, 8.266, 4.942], [3.023, 3.621, 4.683], [2.268, 1.697, 10.013], [10.212, 7.331, 1.35], [5.268, 10.856, 7.619], [10.317, 10.553, 0.698], [0.275, 5.154, 5.127], [0.261, 10.362, 8.207], [5.032, 6.712, 8.004], [2.126, 4.618, 1.831], [5.659, 3.249, 6.439], [8.675, 5.24, 7.768], [4.861, 8.473, 4.513], [5.392, 4.209, 2.68], [3.414, 9.437, 9.639], [8.132, 8.571, 8.138], [0.28, 2.476, 7.08], [5.574, 3.368, 9.71], [1.108, 7.135, 9.678], [7.721, 2.365, 1.319], [2.363, 7.749, 6.638], [2.028, 9.234, 2.866], [5.104, 0.427, 1.171], [8.626, 5.218, 2.897]], "O": [[0.555, 6.926, 6.16], [8.588, 10.378, 10.243], [3.974, 5.581, 1.701], [0.818, 5.64, 0.507], [9.287, 1.08, 2.014], [7.311, 10.403, 7.653], [3.139, 0.844, 0.818], [0.942, 0.066, 2.301], [3.59, 0.273, 3.318], [7.356, 4.638, 9.238], [9.249, 6.373, 4.572], [1.704, 8.842, 8.358], [0.682, 0.354, 10.016], [6.379, 10.26, 2.972], [8.953, 5.653, 0.9], [10.191, 3.849, 3.633], [3.852, 8.283, 2.746], [3.469, 3.102, 2.602], [7.254, 6.863, 7.251], [9.575, 1.153, 7.757], [9.974, 1.541, 5.05], [4.84, 8.819, 8.237], [7.041, 1.456, 5.364], [6.452, 7.32, 1.283], [3.513, 3.381, 10.002], [6.443, 1.48, 10.72], [5.181, 9.446, 0.239], [4.255, 7.142, 5.997], [5.79, 1.898, 2.5], [1.826, 3.87, 6.416], [6.893, 8.279, 4.627], [6.673, 5.822, 3.282], [2.734, 8.047, 0.143], [4.761, 10.288, 5.597], [6.39, 4.153, 0.753], [1.087, 2.654, 1.57], [5.192, 6.405, 10.069], [6.19, 2.004, 8.098], [9.789, 9.224, 7.035], [1.685, 1.877, 4.093], [9.101, 9.772, 4.431], [4.786, 4.549, 7.85], [1.882, 9.264, 5.064], [10.287, 5.804, 8.995], [0.43, 7.891, 3.005], [8.681, 8.833, 1.921], [7.947, 7.578, 9.891], [7.404, 4.392, 6.164], [0.964, 3.195, 9.047], [9.907, 4.048, 6.504], [3.678, 0.463, 8.895], [10.799, 8.561, 10.73], [1.431, 0.765, 7.019], [4.969, 4.341, 4.779], [2.651, 6.402, 8.381], [9.027, 2.688, 10.505], [1.866, 5.161, 3.834], [4.191, 1.891, 5.562], [7.682, 3.393, 3.131]], "Sn": [[7.08, 5.919, 10.774], [10.748, 1.886, 3.135], [4.45, 7.355, 0.973], [5.468, 0.833, 4.186]]}}, "structure_relaxed_by_dft": {"cubic_cell_side_angstrom": 10.844, "positions_angstrom": {"Al": [[2.507, 1.516, 2.352], [7.762, 9.216, 3.394]], "In": [[6.94, 6.253, 5.211], [7.996, 1.262, 9.163], [8.665, 0.107, 6.051], [7.261, 9.05, 0.347], [10.394, 4.193, 10.358], [2.593, 0.367, 5.362], [8.515, 3.049, 5.009], [2.678, 4.342, 8.293], [10.409, 8.235, 4.937], [3.016, 3.618, 4.669], [2.25, 1.714, 10.012], [10.193, 7.311, 1.336], [5.251, 10.83, 7.606], [10.286, 10.524, 0.702], [0.284, 5.144, 5.116], [0.245, 10.336, 8.207], [5.015, 6.702, 7.994], [2.132, 4.605, 1.807], [5.641, 3.235, 6.433], [8.652, 5.236, 7.739], [4.845, 8.462, 4.49], [5.378, 4.199, 2.673], [3.38, 9.454, 9.637], [8.112, 8.545, 8.116], [0.284, 2.467, 7.058], [5.553, 3.365, 9.695], [1.108, 7.125, 9.642], [7.705, 2.359, 1.321], [2.38, 7.744, 6.626], [2.021, 9.197, 2.837], [5.097, 0.422, 1.172], [8.599, 5.215, 2.909]], "O": [[0.576, 6.908, 6.151], [8.572, 10.357, 10.205], [3.972, 5.568, 1.692], [0.824, 5.63, 0.491], [9.257, 1.067, 2.016], [7.287, 10.369, 7.627], [3.131, 0.815, 0.814], [0.943, 0.068, 2.303], [3.585, 0.262, 3.307], [7.352, 4.618, 9.216], [9.218, 6.359, 4.589], [1.701, 8.83, 8.338], [0.692, 0.345, 10.01], [6.37, 10.239, 2.953], [8.943, 5.634, 0.909], [10.181, 3.842, 3.613], [3.852, 8.271, 2.722], [3.461, 3.085, 2.593], [7.213, 6.849, 7.239], [9.55, 1.154, 7.74], [9.958, 1.532, 5.041], [4.774, 8.806, 8.207], [7.025, 1.449, 5.357], [6.447, 7.311, 1.282], [3.494, 3.4, 10.02], [6.426, 1.467, 10.694], [5.166, 9.422, 0.22], [4.273, 7.108, 5.968], [5.776, 1.904, 2.5], [1.825, 3.863, 6.401], [6.879, 8.26, 4.611], [6.644, 5.813, 3.267], [2.715, 8.035, 0.154], [4.756, 10.266, 5.583], [6.385, 4.139, 0.753], [1.084, 2.641, 1.546], [5.185, 6.382, 10.048], [6.176, 1.999, 8.087], [9.768, 9.189, 7.014], [1.68, 1.87, 4.082], [9.09, 9.75, 4.414], [4.769, 4.53, 7.842], [1.894, 9.226, 5.041], [10.268, 5.796, 8.962], [0.428, 7.858, 2.997], [8.676, 8.822, 1.909], [7.941, 7.556, 9.872], [7.378, 4.382, 6.158], [0.957, 3.189, 9.023], [9.885, 4.035, 6.488], [3.667, 0.5, 8.876], [10.774, 8.552, 10.697], [1.42, 0.747, 7.001], [4.966, 4.343, 4.777], [2.661, 6.392, 8.36], [9.016, 2.673, 10.488], [1.868, 5.155, 3.811], [4.177, 1.889, 5.546], [7.668, 3.381, 3.135]], "Sn": [[7.075, 5.904, 10.753], [10.719, 1.882, 3.124], [4.445, 7.34, 0.959], [5.457, 0.834, 4.178]]}}, "run_times": ["r²SCAN response to a field in our DFT code, 4 runs (97 to 100 atoms): 26 to 36 s each on one H100."]}